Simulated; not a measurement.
{"formula": "CsTaB2O6", "space_group": "Pmn2_1", "property": "relaxed structure and formation energy", "method": {"name": "r²SCAN", "program": "dft", "known_error": "On oxides and halides in our tests, it missed measured formation enthalpies by 0.07 eV per atom and volumes by 1% on average. Its competing phases and elements may have used any of our builds. Put on one zero, their energies agreed within 0.13 meV per atom in nine of ten, but about one magnetic run in fifty ended in another state."}, "notes": ["The values with spin–orbit coupling rest on a further run, with no atom moved. All the others leave it out.", "The hull is built from a list of measured and predicted phases of these elements, in the same method. Most of those were relaxed by a learned potential and then loosely by DFT, which in a few left the potential's cell as it was.", "In our tests the cohesive energies of 22 transition metals missed by 0.4 eV per atom on average, and a compound carries its elements' errors in proportion.", "A label such as O1 counts that element's sites, in the structure's order.", "The formation energy is relative to bcc Cs, bcc Ta, α-rhombohedral B and O₂ molecules.", "Our list of phases has no other structure of this formula, so none was compared.", "In a wide-gap oxide of Ti, V, Nb, Ta, Mo or W, the gap in r²SCAN is typically 0 to 15% below the measured edge of absorption, by our tests."], "structure": {"cell": {"a": 7.606, "b": 3.91, "c": 9.834}, "sites": [["Cs", "2a", 0, -0.0164, 0], ["Ta", "2a", 0, 0.5592, 0.3852], ["B", "4b", 0.1626, 0.4938, 0.6741], ["O", "2a", 0, 0.0382, 0.3827], ["O", "2a", 0, 0.4806, 0.7402], ["O", "4b", 0.1756, 0.5334, 0.5378], ["O", "4b", 0.1914, 0.5368, 0.2517]], "relaxed_in": "r²SCAN", "before_relaxation": {"source": "a measured one from the Crystallography Open Database", "space_group": "Pmn2_1", "cell": {"a": 7.548, "b": 3.906, "c": 9.771}, "sites": [["Cs", "2a", 0, 0.0269, 0], ["Ta", "2a", 0, 0.579, 0.3888], ["B", "4b", 0.165, 0.479, 0.6745], ["O", "2a", 0, 0.0658, 0.4025], ["O", "2a", 0, 0.4824, 0.7415], ["O", "4b", 0.177, 0.539, 0.5365], ["O", "4b", 0.191, 0.546, 0.2485]]}}, "values": {"formation_energy_eV_per_atom": -2.793, "energy_above_hull_meV_per_atom": 0, "cohesive_energy_eV_per_atom": 6.6, "band_gap_eV": 3.96, "gap_is_direct": false, "least_direct_gap_eV": 4.2, "density_g_per_cm3": 4.9, "volume_Å3_per_atom": 14.62, "magnetic_order": "none", "formation_energy_with_spin_orbit_eV_per_atom": -2.791, "band_gap_with_spin_orbit_eV": 3.91, "least_direct_gap_with_spin_orbit_eV": 4.14, "dimensions_of_bonding": 3, "is_polar": true, "nearest_neighbours_Å": {"B–O": 1.35, "Ta–O": 1.87, "Cs–O": 3.13}, "neighbours": {"Cs": "10 O at 3.13 to 3.60 Å [3 more O at 3.77 to 3.87 Å]", "Ta": "6 O at 1.87 to 2.04 Å [TaO₆ octahedron, angles 83 to 96°]", "B": "3 O (2 at 1.35 and 1 at 1.40 Å)", "O1": "2 Ta at 1.87 and 2.04 Å (179° apart)", "O2": "2 B at 1.40 Å (124° apart) and 2 Cs at 3.21 and 3.22 Å", "O3 and O4": "1 B at 1.35 Å, 1 Ta at 1.96 to 2.01 Å (B–O–Ta 134 to 172°) and 2 Cs at 3.13 to 3.60 Å"}, "shortest_distances_of_other_pairs_Å": {"Cs–B": 3.61, "Cs–Cs": 3.91, "Ta–Ta": 3.91}, "lowest_mixture_of_other_formulas": [{"formula": "CsB3O5", "space_group": "P2_12_12_1", "share_of_atoms": 0.514, "formation_energy_eV_per_atom": -2.592, "structure_is_from": "the Materials Project"}, {"formula": "Cs3Ta5O14", "space_group": "Pbam", "share_of_atoms": 0.314, "formation_energy_eV_per_atom": -2.985, "structure_is_from": "the Materials Project"}, {"formula": "TaBO4", "space_group": "I4_1/amd", "share_of_atoms": 0.171, "formation_energy_eV_per_atom": -2.931, "structure_is_from": "the Materials Project"}], "energy_above_that_mixture_meV_per_atom": -19}, "measured": ["Measured at an unlisted temperature: a = 7.548 Å, b = 3.906 Å and c = 9.771 Å (Akella and Keszler, Journal of Solid State Chemistry, 1995; COD 1510645). The relaxed volume is 1.5% larger. In the measured cell, the relaxed fractional coordinates put every atom within 0.21 Å of its measured place.", "Measured: volume 14.41 Å³/atom (diffraction)."], "notes_on_the_results": {"notes": ["DFT reaches this structure both by itself and after a learned potential has taken the relaxation's first steps. No distortion of lower symmetry was looked for, except any that an order of spins or orbitals brings, so the crystal may be unstable against one.", "Through its 6 O, Ta shares corners with 2 Ta (Ta–O–Ta 179°) and 4 B. Through its 3 O, B shares corners with 2 Ta and 1 B (B–O–B 124°). That count leaves out Cs.", "The relaxed crystal is itself among the listed phases, one from the Materials Project, and the Materials Project or the COD lists a sample in its space group.", "No moments survive from a start with parallel spins.", "The band gap is indirect, from the zone-boundary point k = (0, 0.5, 0) to Γ. The least direct gap lies at Γ. Here k is in the reciprocal axes of the conventional cell."]}, "run_times": {"relaxation_and_ground_state": ["r²SCAN single point, 4 runs (20 atoms): from 14 s (36 k-points, spin-polarised) to 40 s (144 k-points) on 4 vCPUs, summing to 88 s.", "r²SCAN relaxation, 2 runs (20 atoms): 17 s (24 k-points, 7 steps) and 64 s (36 k-points, 8 steps) on 4 vCPUs.", "r²SCAN single point with band energies, 2 runs (20 atoms, 36 k-points): 17 s (bands at 19 k-points) and 43 s (bands at 67 k-points) on 4 vCPUs (Intel Xeon 6975P-C).", "r²SCAN+SOC single point with band energies (20 atoms, 24 k-points, bands at 12 k-points): 42 s on 4 vCPUs (Intel Xeon 6975P-C).", "Together these used 18 vCPU-minutes."]}}